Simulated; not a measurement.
{"formula": "K2CeBiSe4", "space_group": "P2/m", "property": "orbital make-up of the electronic states", "method": {"name": "r²SCAN+rVV10, with Löwdin's projections of the states", "program": "our DFT code", "known_error": "In our tests on 61 crystals, our DFT code and VASP agreed within 0.05 eV on a centre and 1 point on a share nine times in ten, but another choice of orbitals often changes a share by 10 to 60% of itself, and typically moves a centre by 0.1 eV, or by 0.3 for an early metal's d and 0.7 for a metal's p."}, "notes": ["Our DFT code projects the states on free atoms' orbitals, made orthogonal by Löwdin's method, and our own script averages over energy, so counts and shares are approximate.", "A shell's centre is the mean energy of the middle 80% of its filled states, over all its element's atoms, and its marks are the means around their 10% and 90% points. Its count includes its share of the bonds, so a formally empty shell has one too.", "Energies are from the valence-band top, and states are counted down to −12 eV, or −17 for K 3p, Ce 5d, Bi 6s, Bi 6p and Se 4p. A shell may have gaps between its marks, so its centre is a mean and needn't be a level. Weight in a distant band can pull a mark far out, and the centre too.", "The shares of the highest filled and the lowest empty state are means over any states that are degenerate with them. Those within 0.3 eV can differ, since a flatter band nearby can outweigh that state.", "The rest of the states lies in shells that aren't named, such as most elements' outer s, or in no orbital, as between the atoms. Most metals' empty p shells aren't projected on, so their neighbours' counts and shares take in part of that weight.", "The d shell of Ce is wide enough to take in part of the neighbours' states, so its weight in the filled states can be too high.", "These states are calculated without spin–orbit coupling, which would split Bi 6p, Ce 4f and Se 4p, and could mix or swap the make-up of the band edges.", "The remaining notes are on the crystal's structure and ground state.", "r²SCAN leaves the 4f electron of trivalent Ce at the Fermi level, which can make an insulator a metal. A partly filled 4f shell has several states in r²SCAN, and a calculation can end in one that is up to 0.1 eV per atom above the lowest.", "The ground state leaves out spin–orbit coupling, which may narrow or close its gap.", "Beside the open 4f shell of trivalent Ce, Eu or Yb, the gap in r²SCAN+rVV10 usually opens at the 4f levels, and was 4 to 8 times too narrow in our tests on five oxides.", "r²SCAN+rVV10 can choose the wrong magnetic order, or give one to a crystal that really has none."], "caution": "The crystal's structure or ground state is in some doubt; see the notes after the results.", "structure": {"cell": {"a": 7.475, "b": 4.317, "c": 7.971, "beta": 108.2}, "sites": [["K", "1a", 0, 0, 0], ["K", "1e", 0.5, 0.5, 0], ["Ce", "1f", 0, 0.5, 0.5], ["Bi", "1g", 0.5, 0, 0.5], ["Se", "2m", 0.2403, 0, 0.7149], ["Se", "2n", 0.2635, 0.5, 0.2849]], "relaxed_in": "r²SCAN+rVV10", "starting_structure": "a calculated one from the Alexandria database"}, "values": {"filled_shells": {"K 3p": {"electrons_per_atom": 6.0, "centre_eV": -14.47, "lower_mark_eV": -14.7, "upper_mark_eV": -14.1}, "Ce 5d": {"electrons_per_atom": 1.7, "centre_eV": null, "lower_mark_eV": null, "upper_mark_eV": -2.2}, "Ce 4f": {"electrons_per_atom": 1.2, "centre_eV": -0.22, "lower_mark_eV": -2.1, "upper_mark_eV": 0.0}, "Bi 6s": {"electrons_per_atom": 2.0, "centre_eV": -11.11, "lower_mark_eV": -13.9, "upper_mark_eV": -4.7}, "Bi 6p": {"electrons_per_atom": 2.2, "centre_eV": null, "lower_mark_eV": null, "upper_mark_eV": -3.4}, "Se 4p": {"electrons_per_atom": 4.8, "centre_eV": -2.72, "lower_mark_eV": -4.3, "upper_mark_eV": -1.9}}, "shares_within_0.3_eV_of_the_valence_band_top_percent": {"Ce 4f": 99}, "shares_within_0.3_eV_of_the_conduction_band_bottom_percent": {"Bi 6p": 48, "Ce 4f": 17, "Se 4p": 17, "Ce 5d": 1, "the rest": 17}, "shares_of_the_highest_filled_state_percent": {"Ce 4f": 100}, "shares_of_the_lowest_empty_state_percent": {"Bi 6p": 54, "Se 4p": 15, "Ce 4f": 9, "the rest": 22}}, "ground_state": {"method": "r²SCAN+rVV10", "program": "our DFT code", "energy_above_hull_meV_per_atom": 1, "magnetic_order": "antiferromagnetic", "kind_of_order_is_decided_in_this_method": false}, "notes_on_the_results": {"notes": ["Part of Ce 5d lies far down, among the s bands, which pull its lower mark down to −12.4 eV, and can pull its centre too, which comes out at −3.93 eV, so neither is given as a value.", "Part of Bi 6p lies far down, among the s bands, which pull its lower mark down to −10.7 eV, and can pull its centre too, which comes out at −4.64 eV, so neither is given as a value.", "The highest energy at which K 3p holds most of the states is −14.21 eV, with no empty range between that and the next filled states.", "The remaining notes are on the crystal's structure and ground state.", "The magnetic order is undecided, since the states that were compared may fill their orbitals differently."]}, "run_times": {"this_property": ["Our DFT code, r²SCAN+rVV10 single point with density of states (16 atoms, 5×5×5 k-mesh, 9×9×9 k-mesh for the density of states, spin-polarised): 2.5 min on 16 vCPUs (AMD EPYC)."]}}